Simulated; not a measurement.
{"conductor": "TaP (TaAs type)", "space_group": "I4_1md (109)", "shape": "a free-standing wire along [100]", "atoms_in_the_bare_cut's_repeat": "Ta3P3", "nominal_diameter_nm_at_r²SCAN's_lattice": 0.6, "series": ["The wires of TaP (TaAs type) along [100]"], "about": "The ballistic conductance counts the channels that are open along the current, with the atoms at rest. It's the most that this perfect periodic structure could pass, with ideal contacts, and isn't a resistivity: a real line conducts far less once it's longer than a mean free path, and roughness can scatter its surface's states most.", "method": "Plane-wave PAW DFT in VASP, in r²SCAN, PBEsol, RPBE and PBEsol+SOC, at 450 eV, with the datasets P and Ta_pv, about 11 Å of vacuum and no dipole correction. The structure is r²SCAN's, and in PBEsol and RPBE it's scaled evenly to that method's own bulk volume, without being relaxed again. PBEsol+SOC adds spin–orbit coupling to PBEsol's converged potential, without further self-consistency. The self-consistent run, which gives the work function, has a Gaussian smearing of 0.06 eV, and k-points that span 60 Å or more. In its fixed potential we took the bands and their slopes at 114 k-points in r²SCAN, on a mesh that is 10 times as fine near the Fermi level. Our own script then continued each level linearly across its cell of that mesh, found the chemical potential at 300 K, and averaged the number of open channels over the electrons' energies. The bulk's values are calculated likewise, along the same direction, with our tests' finer mesh and shorter step, which may still leave them a few per cent too high. The nominal diameter and cross-section are those of a cylinder that holds the conductor's atoms at the bulk's mean volume for an atom. The excess energy is at 0 K, over as much of the bulk crystal as its atoms make. 1 fΩ m² is 10⁻¹⁵ Ω m², and one quantum is 77.5 µS.", "structure_found_by": "Of the round cuts of about this diameter through the crystal, we took the one that breaks the fewest bonds for its girth and keeps near the formula, by a count of bonds and not by DFT. It keeps r²SCAN's bulk lattice along its axis, in the shortest repeat. PBEsol relaxed all its atoms, both as cut and from a shaken start with no symmetry. The shaken one ended no lower, to within 4 meV, so r²SCAN then relaxed the other. Longer repeats and other packings weren't searched, so it needn't be the lowest form, and a real wire might reconstruct or break up. r²SCAN's relaxation has 0.1 eV of smearing, and k-points that span 40 Å or more. With those it also tried a start with parallel moments and one with mixed signs. No moment of 0.1 μB stayed that lowers the cell by 3 meV, so the final runs start with no spin. r²SCAN was also searched again with its final run's settings, from parallel and mixed moments, and the lowest settled state is taken if it's over 3 meV lower, in that method alone and with no further relaxation.", "tests": "Our sums gave free electrons' exact conductance within 1% in one, two and three dimensions, but they can miscount at a node or a small gap, usually upwards, unless the mesh there is very fine. Several metals' bulk conductances are within about 1% of those that a second code, our DFT code, gave by another method, and CoSi's and CuAl2's within 3%. A finer mesh moved most tested bulks' by at most about 1%. In six wires, of Cu, Ru, Mo, NiAl, CoSi and NbAs, a cutoff of 600 eV, 5 Å more vacuum or denser k-points in the self-consistent run moved r²SCAN's conductance by at most 1.3%, its excess energy by 0.2% and its work function by 0.09 eV (2%). Two other settings matter more. ", "lab_check": "The conductance hasn't been checked against measurements. The work functions missed our check, on 24 clean faces of ten elements, in films of 1.5 nm or more, against Derry, Kern and Worth's recommended values (as arXiv:1902.07811 quotes them). On average r²SCAN's were 0.28 eV (5.9%) off, PBEsol's 0.20 eV (4.2%) and RPBE's 0.41 eV (8.7%), mostly too low, where our mark was 5%. Their changes between faces were 38 to 43% off, against a mark of 35%, though about 89% had the right sign.", "results": {"r²SCAN": {"ballistic_conductance_along": {"[100]": {"in_quanta_of_2e2_over_h": 5.0, "per_area_of_the_cross_section_per_fOhm_m2": 1.36, "the_bulk's_per_fOhm_m2": 0.0484, "over_the_bulk's": 28.2, "quanta_with_the_chemical_potential_shifted_by_eV": {"-0.2": 5.0, "-0.1": 5.0, "+0.1": 4.99, "+0.2": 4.82}, "conductivity_over_the_bulk's_if_all_states_had_one_lifetime": 30.1}}, "density_of_states_at_the_chemical_potential_per_eV_and_atom_of_the_conductor": 0.621, "the_bulk's_density_of_states": 0.0328, "work_function_eV": 4.04, "excess_energy_eV_per_atom": 1.236, "excess_energy_per_nominal_surface_J_m2": 1.89}, "PBEsol": {"lengths_scaled_by": 0.994, "ballistic_conductance_along": {"[100]": {"in_quanta_of_2e2_over_h": 5.0, "per_area_of_the_cross_section_per_fOhm_m2": 1.38, "the_bulk's_per_fOhm_m2": 0.0482, "over_the_bulk's": 28.6, "quanta_with_the_chemical_potential_shifted_by_eV": {"-0.2": 5.0, "-0.1": 5.0, "+0.1": 4.99, "+0.2": 4.78}, "conductivity_over_the_bulk's_if_all_states_had_one_lifetime": 30.8}}, "density_of_states_at_the_chemical_potential_per_eV_and_atom_of_the_conductor": 0.637, "the_bulk's_density_of_states": 0.0335, "work_function_eV": 4.1, "excess_energy_eV_per_atom": 1.331, "excess_energy_per_nominal_surface_J_m2": 2.06}, "RPBE": {"lengths_scaled_by": 1.0073, "ballistic_conductance_along": {"[100]": {"in_quanta_of_2e2_over_h": 5.0, "per_area_of_the_cross_section_per_fOhm_m2": 1.34, "the_bulk's_per_fOhm_m2": 0.0478, "over_the_bulk's": 28.1, "quanta_with_the_chemical_potential_shifted_by_eV": {"-0.2": 4.99, "-0.1": 5.0, "+0.1": 4.99, "+0.2": 4.72}, "conductivity_over_the_bulk's_if_all_states_had_one_lifetime": 30.0}}, "density_of_states_at_the_chemical_potential_per_eV_and_atom_of_the_conductor": 0.682, "the_bulk's_density_of_states": 0.036, "work_function_eV": 3.93, "excess_energy_eV_per_atom": 1.048, "excess_energy_per_nominal_surface_J_m2": 1.58}, "PBEsol+SOC": {"lengths_scaled_by": 0.994, "ballistic_conductance_along": {"[100]": {"in_quanta_of_2e2_over_h": 3.58, "per_area_of_the_cross_section_per_fOhm_m2": 0.987, "the_bulk's_per_fOhm_m2": 0.0333, "over_the_bulk's": 29.7, "quanta_with_the_chemical_potential_shifted_by_eV": {"-0.2": 4.98, "-0.1": 4.64, "+0.1": 4.72, "+0.2": 4.07}, "conductivity_over_the_bulk's_if_all_states_had_one_lifetime": 37.6}}, "density_of_states_at_the_chemical_potential_per_eV_and_atom_of_the_conductor": 0.558, "the_bulk's_density_of_states": 0.0335}}, "agreement_on_the_conductance_per_area": {"[100]": {"range_across_methods_as_percent_of_their_mean": 31, "it_is": "above the bulk's in every method"}}, "inside_the_wire": {"about": "In r²SCAN. The shares of the conductance along [100] weigh each state by its projections on the atoms' spheres, which favour d orbitals.", "a_bond_joins_atoms_of_the_ideal_cut_within_A": 3.03, "percent_of_the_bulk's_bonds_lost": 33, "mean_change_in_a_bond's_length_percent": -0.2, "widest_distance_across_between_nuclei_A": 3.7, "percent_of_atoms_that_lost_a_bond": 100, "percent_of_the_conductance_on_those": 100}, "structure_in_r²SCAN": {"repeat_A": [[3.3248, 0.0, 0.0]], "currents'_directions": {"[100]": [1.0, 0.0, 0.0]}, "atoms_A": [["P", 1.662, 3.7, 4.268], ["Ta", 0.0, 2.396, 5.656], ["P", 1.662, 1.846, 7.479], ["Ta", 0.0, 5.004, 5.656], ["Ta", 0.0, 3.7, 7.914], ["P", 1.662, 5.554, 7.479]]}, "run_times": ["r²SCAN relaxation of a bulk crystal, in VASP, 2 runs (4 atoms): 54 to 181 s each on 16 vCPUs (AMD EPYC, Intel Xeon).", "r²SCAN bands of a bulk crystal, in VASP (4 atoms): 4,726 s on 32 vCPUs (Intel Xeon).", "PBEsol relaxation of a bulk crystal, in VASP, 2 runs (4 atoms): 17 to 97 s each on 16 vCPUs (AMD EPYC).", "PBEsol bands of a bulk crystal, in VASP (4 atoms): 1,688 s on 32 vCPUs (Intel Xeon).", "RPBE relaxation of a bulk crystal, in VASP, 2 runs (4 atoms): 16 to 93 s each on 16 vCPUs (AMD EPYC, Intel Xeon).", "RPBE bands of a bulk crystal, in VASP (4 atoms): 1,651 s on 32 vCPUs (Intel Xeon).", "PBEsol bands with spin–orbit coupling of a bulk crystal, in VASP (4 atoms): 15,539 s on 32 vCPUs (Intel Xeon).", "PBEsol relaxation of a wire, in VASP, 2 runs (6 atoms): 72 to 111 s each on 16 vCPUs (AMD EPYC).", "r²SCAN relaxation of a wire, in VASP (6 atoms): 76 s on 16 vCPUs (Intel Xeon).", "r²SCAN single point of a wire, in VASP, 4 runs (6 atoms): 103 to 586 s each on 16 vCPUs (AMD EPYC).", "r²SCAN bands of a wire, in VASP (6 atoms): 353 s on 16 vCPUs (AMD EPYC).", "r²SCAN single point of a bulk crystal, in VASP (4 atoms): 159 s on 16 vCPUs (Intel Xeon).", "PBEsol bands of a wire, in VASP (6 atoms): 162 s on 16 vCPUs (Intel Xeon).", "PBEsol single point of a bulk crystal, in VASP (4 atoms): 210 s on 16 vCPUs (AMD EPYC).", "RPBE bands of a wire, in VASP (6 atoms): 284 s on 16 vCPUs (AMD EPYC).", "RPBE single point of a bulk crystal, in VASP (4 atoms): 115 s on 16 vCPUs (Intel Xeon).", "PBEsol bands with spin–orbit coupling of a wire, in VASP (6 atoms): 473 s on 16 vCPUs (AMD EPYC)."]}